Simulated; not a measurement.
{"formula": "(H3O)2H2P2O6", "space_group": "Pccn", "property": "Bader charges", "method": {"name": "r²SCAN+rVV10, with Bader's analysis of the density", "program": "our DFT code", "known_error": "In our tests on over 100 crystals, our DFT code's and VASP's mean charges of an element differed by 0.01 e in the median, and by about 0.3 e at most, in perchlorates, where our DFT code's match a calculation with all the electrons."}, "notes": ["Sites are numbered by element in the order of the structure's list, and are given only where an element's atoms differ by 0.05 e or more.", "A Bader charge is not an oxidation state: in a salt it's usually smaller, and in an alloy it also counts how the atoms share the space.", "Our own script averages the atoms' charges, and gives any maximum of the density on a bond between two like atoms of a non-metal or metalloid to those atoms.", "The remaining notes are on the crystal's structure and ground state.", "In a crystal of molecules, the gap in r²SCAN+rVV10 was typically 35 to 45% narrower than by G₀W₀ in our tests."], "values": {"mean_charges_e": {"H": 0.67, "P": 3.05, "O": -1.44}, "charges_of_unlike_sites_e": {"O1": -1.51, "O2": -1.47, "O3": -1.51, "O4": -1.26}, "mean_basin_volumes_Å3": {"H": 1.3, "P": 5.7, "O": 18.2}}, "structure": {"cell": {"a": 6.407, "b": 11.337, "c": 9.377}, "sites": [["H", "8e", 0.0058, 0.2229, 0.0748], ["H", "8e", 0.1297, 0.0975, 0.4203], ["H", "8e", 0.147, 0.0523, 0.8562], ["H", "8e", 0.146, 0.531, 0.8362], ["P", "8e", 0.0808, 0.7387, 0.7046], ["O", "8e", -0.0042, 0.7095, 0.0671], ["O", "8e", -0.0045, 0.6825, 0.3288], ["O", "8e", 0.036, 0.6085, 0.7264], ["O", "8e", 0.2207, 0.0239, 0.4061]], "relaxed_in": "r²SCAN+rVV10", "starting_structure": "a measured one from the Crystallography Open Database"}, "ground_state": {"method": "r²SCAN+rVV10", "program": "our DFT code", "energy_above_hull_meV_per_atom": 39, "magnetic_order": "none"}, "notes_on_the_results": {"notes": ["The remaining notes are on the crystal's structure and ground state.", "Its volume ends 6% smaller than in the measured structure from which it began. The calculation leaves out thermal and zero-point expansion."]}, "run_times": {"this_property": ["Our DFT code, r²SCAN+rVV10 single point with Bader charges (72 atoms, 60 k-points): 63 s on 16 vCPUs (Intel Xeon)."]}}